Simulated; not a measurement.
{"formula": "Ag2InGaSe4", "space_group": "I-4", "property": "large polarons", "method": {"name": "r²SCAN+rVV10, by Fröhlich's model and Feynman's solution of it, from the band masses, the Born charges and the vibrations at Γ, with the response to a field in r²SCAN", "program": "dft", "known_error": "In our tests on six simple semiconductors and halides, the electrons' coupling lay within 20% of the value that follows from measurements in five (listed by Devreese, arXiv:cond-mat/0004497) and was half of it in CuCl (whose measured phonon we took from memory), and holes, edges of d or f bands and compounds of Pb, Bi or Po weren't tested."}, "notes": ["Spin–orbit coupling is left out. Where an edge is made of the levels of In or Se, other than s levels, it can change that carrier's mass severalfold, and the other values change with the mass.", "Masses are in electron masses, at the polar phonons' energy from each band edge, and α is the Fröhlich coupling. The model leaves out short-range forces, which can trap a carrier whatever its α.", "The remaining notes are on the crystal's structure and ground state.", "r²SCAN+rVV10 puts Cu's and Ag's filled d levels too high, so such a compound's gap is typically 0.6 to 1.1 eV too narrow, and can close."], "caution": "Some of these results are doubtful; see the notes after them.", "structure": {"cell": {"a": 6.048, "c": 11.377}, "sites": [["Ag", "2a", 0, 0, 0], ["Ag", "2c", 0, 0.5, 0.25], ["In", "2b", 0, 0, 0.5], ["Ga", "2d", 0, 0.5, 0.75], ["Se", "8g", 0.2316, 0.2643, 0.6312]], "relaxed_in": "r²SCAN+rVV10", "starting_structure": "a calculated one from the Materials Project"}, "values": {"electron_frohlich_coupling": 0.227, "electron_polaron_binding_meV": 5.5, "electron_polaron_mass_m_e": 0.087, "hole_frohlich_coupling": 0.513, "hole_polaron_binding_meV": 12, "hole_polaron_mass_m_e": 0.42, "mean_longitudinal_polar_phonon_meV": 24}, "ground_state": {"method": "r²SCAN+rVV10", "program": "dft", "energy_above_hull_meV_per_atom": 1, "magnetic_order": "none"}, "notes_on_the_results": {"notes": ["ε∞ is 8.01 and ε₀ is 10.9, and 1/ε∞ − 1/ε₀, as a mean over directions, is 0.0327. The longitudinal polar modes that screen most lie between 15 and 32 meV.", "Electrons, at Γ: the conductivity mass is 0.084, and α uses ⟨√m⟩² = 0.081. Summed over the polar modes, α is 0.23, and with a mean phonon of 24 meV the length √(ħ/2mω) is 44.1 Å. The polaron is bound by 5.5 meV, and its mass is 0.087.", "Holes, at Γ: the conductivity mass is 0.36, and α uses ⟨√m⟩² = 0.41. Summed over the polar modes, α is 0.51, and with a mean phonon of 24 meV the length √(ħ/2mω) is 19.6 Å. The polaron is bound by 12.3 meV, and its mass is 0.42. With the band's anisotropy, the coupling adds to the polaron's mass, to first order, as α = 0.76 would in a round band. By direction and band, the masses run from about 0.082 to 1.0 or more, so one mass stands for them only roughly.", "Each band within 0.12 eV of an edge is calculated out to 0.4 Å⁻¹ from it, and interpolated smoothly between the calculated directions. The conductivity mass is from the carriers' mean squared speed in those bands, by Boltzmann's weights. Their kT is set to two fifths of the phonons' energy, so that a parabolic band's current would be carried at that energy.", "For the coupling and the range of masses, a band is taken as a parabola in each direction, which understates α and the polaron's mass where it flattens further out. Where it doesn't reach the phonons' energy, the parabola is fitted where it comes nearest to that, and is rough. In the coupling, a split-off band counts by its Boltzmann factor at 300 K, or is left out if it's over 0.04 eV away and flat in some direction. A polaron's mass is the conductivity mass times the factor that Feynman's whole solution gives for the ellipsoid that best fits its band.", "The lowest vibration at Γ, at 18 cm⁻¹, is too near zero to tell whether the crystal would distort.", "With so narrow a calculated gap, ε∞ and a light band's mass can be far off, and the polarons' values with them."]}, "run_times": {"this_property": ["r²SCAN+rVV10 finite-difference Γ-point phonons with their ground state (8 atoms, 200 k-points): 2.6 min on 16 vCPUs (AMD EPYC).", "r²SCAN DFPT permittivity and Born charges with their ground state (8 atoms, 200 k-points, further k-points of its own for the field's response): 78 s on 16 vCPUs (AMD EPYC).", "r²SCAN+rVV10 single point with band energies, 2 runs (8 atoms, 5×5×5 k-mesh): 34 s (bands at 49 k-points) and 45 s (bands at 169 k-points) on 4 vCPUs.", "Together these used 68 vCPU-minutes."]}}